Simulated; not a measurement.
{"formula": "MgNi2Sn", "space_group": "P6_3/mmc", "property": "relaxed structure and formation energy", "method": {"name": "r²SCAN", "program": "dft", "known_error": "On alloys and other crystals with few anions or none in our tests, it missed measured formation enthalpies by 0.05 eV per atom and volumes by 1.5% on average. Its competing phases and elements may have used any of our builds. Put on one zero, their energies agreed within 0.13 meV per atom in nine of ten, but about one magnetic run in fifty ended in another state."}, "notes": ["A learned potential took the relaxation's first steps, and DFT finished it. No distortion of lower symmetry was looked for, except any that an order of spins or orbitals brings, so the crystal may be unstable against one.", "The values with spin–orbit coupling rest on a further run, with no atom moved. All the others leave it out.", "The hull is built from a list of measured and predicted phases of these elements, in the same method. Most of those were relaxed by a learned potential and then loosely by DFT, which in a few left the potential's cell as it was.", "In our tests the cohesive energies of 22 transition metals missed by 0.4 eV per atom on average, and a compound carries its elements' errors in proportion.", "The states at the Fermi level are averaged over about 0.1 eV.", "The formation energy is relative to hcp Mg, ferromagnetic fcc Ni and grey Sn.", "r²SCAN puts grey tin, the reference for Sn, about 0.1 eV per atom too far below white tin, the metal (against the real difference in Mehl et al., arXiv:2010.07168). So a metal's formation energy can be about 0.1 eV too high for each Sn atom, as our fit to measured intermetallics also finds, with a wide scatter. That changes its energy above the hull only where elemental Sn is a competing phase."], "values": {"formation_energy_eV_per_atom": -0.237, "energy_above_hull_meV_per_atom": 11, "cohesive_energy_eV_per_atom": 3.81, "band_gap_eV": 0.0, "states_at_fermi_level_per_eV_per_atom": 0.46, "unenhanced_sommerfeld_coefficient_mJ_per_K2_per_mol_of_atoms": 1.09, "density_g_per_cm3": 7.28, "volume_Å3_per_atom": 14.84, "magnetic_order": "none", "formation_energy_with_spin_orbit_eV_per_atom": -0.235, "band_gap_with_spin_orbit_eV": 0.0, "states_at_fermi_level_with_spin_orbit_per_eV_per_atom": 0.46, "dimensions_of_bonding": 3, "is_polar": false, "nearest_neighbours_Å": {"Ni–Ni": 2.42, "Mg–Ni": 2.55, "Ni–Sn": 2.57}, "neighbours": {"Mg": "6 Ni at 2.55 Å and 6 Sn at 3.10 Å", "Ni": "4 Ni (1 at 2.42 and 3 at 2.81 Å), 3 Mg at 2.55 Å and 4 Sn (1 at 2.57 and 3 at 2.74 Å)", "Sn": "8 Ni (2 at 2.57 and 6 at 2.74 Å) and 6 Mg at 3.10 Å"}, "shortest_distances_of_other_pairs_Å": {"Mg–Mg": 3.78}, "lowest_mixture_of_other_formulas": [{"formula": "Mg2Ni3Sn2", "space_group": "R3m", "share_of_atoms": 0.656, "formation_energy_eV_per_atom": -0.277, "structure_is_from": "OQMD"}, {"formula": "MgNi2", "space_group": "P6_3/mmc", "share_of_atoms": 0.188, "formation_energy_eV_per_atom": -0.167, "structure_is_from": "the Materials Project"}, {"formula": "Ni3Sn2", "space_group": "Pnma", "share_of_atoms": 0.156, "formation_energy_eV_per_atom": -0.215, "structure_is_from": "the Materials Project"}], "energy_above_that_mixture_meV_per_atom": 11}, "measured": ["Measured on MgNi2Sn (Fm-3m): volume 14.17 Å³/atom (diffraction)."], "structure": {"cell": {"a": 4.259, "c": 7.558}, "sites": [["Mg", "2a", 0, 0, 0], ["Ni", "4f", "1/3", "2/3", 0.5899], ["Sn", "2c", "1/3", "2/3", 0.25]], "relaxed_in": "r²SCAN", "before_relaxation": {"source": "a calculated one from the Open Quantum Materials Database", "space_group": "P6_3/mmc", "cell": {"a": 4.289, "c": 7.622}, "sites": [["Mg", "2a", 0, 0, 0], ["Ni", "4f", "1/3", "2/3", 0.5896], ["Sn", "2c", "1/3", "2/3", 0.25]]}}, "notes_on_the_results": {"notes": ["Another structure of this formula, a measured one (COD 1522736) in space group Fm-3m, lies 3 meV per atom above the crystal, which counts as a tie, and its volume is about 4% smaller.", "No lower state came from starting with parallel or opposed spins."]}, "run_times": {"relaxation_and_ground_state": ["The learned potential PET-OMat, first guess at the structure, which DFT may not use (8 atoms): 6 s on 4 vCPUs (AMD EPYC).", "r²SCAN single point, 9 runs (8 atoms): from 8 s (320 k-points, light settings) to 16 s (320 k-points, spin-polarised, light settings) on 4 vCPUs (AMD EPYC), summing to 1.7 min.", "r²SCAN single point, 2 runs (16 atoms, 160 k-points, spin-polarised, light settings): 10 to 11 s each on 16 vCPUs (AMD EPYC).", "r²SCAN relaxation (8 atoms, 405 k-points, 5 steps): 17 s on 4 vCPUs (AMD EPYC).", "r²SCAN single point with band energies (8 atoms, 486 k-points, bands at 168 k-points): 18 s on 4 vCPUs (AMD EPYC).", "r²SCAN single point with density of states (8 atoms, 196 k-points, 1,568-point k-mesh for the density of states): 12 s on 4 vCPUs (AMD EPYC).", "r²SCAN+SOC single point with density of states (8 atoms, 196 k-points, 1,568-point k-mesh for the density of states): 15 s on 16 vCPUs (AMD EPYC).", "Together these used 20 vCPU-minutes."]}}